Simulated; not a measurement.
{"material": "P2₁/m MoTe₂(001) on Pm-3m Sc₃InN(111)", "family": "joints between two conductors", "design": {"substrate": "Sc3InN", "film": "MoTe2 P2_1/m", "fit": 1}, "method": "One abrupt interface between two stoichiometric slabs in vacuum, at 0 K, with the film strained to the substrate. Indices are on the axes of each space group's standard setting. Each crystal was relaxed beforehand in r²SCAN+rVV10 in VASP. The learned potential PET-MAD ranked its faces and endings, and with D3 chose the arrangement, and but for magnetic metals and some other magnets set the film's thinning and inner displacements and each slab's far face, which DFT holds as they are. r²SCAN+rVV10 in our DFT code (PAW, 480 eV, dipole correction) relaxed up to 6 Å on each side of the interface, and the same atoms of each slab alone, for up to three pairs of endings. The values are those of the pair with the highest work of separation less the cost of its two cuts, which is the potential's less what the bare slabs gain in DFT.", "check_against_measurements": {"summary": "The works were compared with published values for 30 pairs. The 6 pairs of solid elements, whose values rest on estimated surface energies, were 0.27 J/m² off (root mean square), but the 24 of a metal on a carbide, nitride or boride, mostly measured as liquid drops and then raised by 28% (the median by which the solid metals' calculated surface energies exceed their liquids' measured surface tensions), were 1.3 J/m² too high on average, and their differences hardly beat predicting none (1.15 against 1.26 J/m²). The work functions of 41 faces, nearly all of elements, were 0.31 eV off, and 0.11 eV too low on average. Works between other compounds, and the distance, are unchecked. About a fifth of the library was added after this comparison: most of its magnets, ordered alloys and semimetals, every crystal of over 24 atoms, and those with Pr, Nd or a noble gas.", "properties": {"work of separation": {"bar": "missed, with an error in a change of 1.18 J/m², against a bar of 0.45 and 1.44 for predicting no change", "least_change_taken_as_resolved": "1.45 J/m²"}, "contact potential": {"bar": "missed, with an error in a change of 0.41 eV, against a bar of 0.30 and 0.82 for predicting no change", "least_change_taken_as_resolved": "0.45 eV"}}}, "warnings": ["Nothing tests how far the two crystals would react in time, or whether this interface could be grown. Other faces, endings or oxygen contents can give very different values."], "caution": "Some of these results are doubtful; see the notes after them.", "substrate": {"formula": "Sc3InN", "space_group": "Pm-3m", "lattice_lengths_A": [4.453, 4.453, 4.453], "face": "(111)", "cells_in_the_ending": 1, "outer_planes_before_relaxing": "Sc₃In, N at 1.3 Å, Sc₃In at 2.6 Å", "on_the_relaxed_bare_face": "each element's outermost atom lies at a depth of 0.0 Å for Sc, 0.0 Å for In and 1.4 Å for N", "bare_work_function_eV": 4.03}, "film": {"formula": "MoTe2", "space_group": "P2_1/m", "lattice_lengths_A": [6.331, 3.497, 14.167], "face": "(001)", "cells_in_the_ending": 1, "outer_planes_before_relaxing": "Te, Te at 0.6 Å, Mo₂ at 2.1 Å", "on_the_relaxed_bare_face": "each element's outermost atom lies at a depth of 0.0 Å for Te and 1.9 Å for Mo", "note": "The lattice lengths are the unstrained crystal's, and the bare levels the strained film's.", "bare_work_function_eV": 4.77}, "fit": "3 cells of MoTe₂(001) on 2 of Sc₃InN(111), with [100] along [10-1], in 68.7 Å² and 86 atoms; the film is strained by +4.0% and −0.5% in the plane and −2.7% along its normal", "values": {"work_of_separation_J_per_m2": 1.41, "shortest_distance_across_A": 2.83, "contact_potential_eV": 0.74}, "standard_errors": {"contact_potential_eV": 0.01}, "definitions": {"work_of_separation_J_per_m2": "The energy to part the interface into two relaxed slabs, with the film still strained.", "shortest_distance_across_A": "The shortest distance between an atom of the substrate and one of the film.", "contact_potential_eV": "The film's work function less the substrate's, on the bare faces that join.", "standard_errors": "Rough allowances for tied endings, a field in a slab, charge in r²SCAN's bands or a semimetal's gap on the k-mesh. They aren't statistical, and leave out the method's own error."}, "search": ["the learned potential PET-MAD, with D3's dispersion, relaxed 64 placings of 4 pairs of endings, and has a work of separation of 1.63 J/m² for this one", "Sc₃InN ends, before relaxing and in one cell of its face, in Sc₃In, N at 1.3 Å, Sc₃In at 2.6 Å", "MoTe₂ ends, before relaxing and in one cell of its face, in Te, Te at 0.6 Å, Mo₂ at 2.1 Å"], "other_endings": ["in the same DFT with MoTe₂ ending in another arrangement of the same planes, which ranks 0.02 J/m² behind: contact potential +0.76 eV and work of separation 1.40 J/m², with a bare work function of 4.79 eV for MoTe₂ and Te–In nearest across (its joined cell's furthest atom, of Te, moved 0.47 Å)", "in the same DFT with Sc₃InN ending in N, Sc₃In at 1.3 Å, N at 2.6 Å, which ranks 0.46 J/m² behind: contact potential +0.24 eV and work of separation 0.95 J/m², with a bare work function of 4.53 eV for Sc₃InN and Te–Sc nearest across (its joined cell's furthest atom, of N, moved 0.62 Å)", "another pair of endings ties with the first, in this ranking or in the potential's alone, so its values could have come first"], "bonding": "shortest distance across 2.83 Å (Te–In, the film's atom first); contacts within 1.17 times their covalent radii and 0.7 Å of both atoms' shortest: Te–In 2.9 per nm² at 2.83–3.05 Å, Te–Sc 17.5 per nm² at 2.88–3.12 Å", "structure": {"cell_A": [[6.298, 0.0, 0.0], [0.0, 10.908, 0.0], [0.0, 0.0, 38.4]], "symbols": "N Sc Sc Sc In N Sc Sc Sc In N Sc Sc Sc In N Sc Sc Sc In N Sc Sc Sc In N Sc Sc Sc In N Sc Sc Sc In N Sc Sc Sc In N Sc Sc Sc In N Sc Sc Sc In Te Te Mo Mo Te Te Te Te Mo Mo Te Te Te Te Mo Mo Te Te Te Te Mo Mo Te Te Te Te Mo Mo Te Te Te Te Mo Mo Te Te", "substrate_atoms": 50, "positions_from_the_learned_potential_A": [[6.29, 10.91, 7.06], [4.76, 0.89, 7.87], [3.15, 3.67, 7.86], [1.55, 0.89, 7.86], [0.0, 3.63, 8.07], [3.15, 1.81, 9.27], [1.58, 2.72, 10.5], [3.15, 10.91, 10.5], [4.72, 2.73, 10.5], [0.0, 10.91, 10.59], [6.3, 3.63, 11.83], [4.72, 4.54, 13.1], [0.0, 1.82, 13.1], [1.57, 4.54, 13.1], [3.15, 1.82, 13.1], [6.3, 0.0, 14.37], [4.71, 0.92, 15.65], [3.13, 3.63, 15.69], [1.6, 0.9, 15.66], [0.0, 3.62, 15.67], [3.15, 1.79, 16.95], [1.62, 2.65, 18.25], [3.2, 0.05, 18.37], [4.63, 2.73, 18.24], [6.28, 10.91, 18.0], [3.15, 5.45, 7.06], [1.61, 6.34, 7.87], [6.3, 9.12, 7.86], [4.7, 6.34, 7.86], [3.15, 9.08, 8.07], [6.3, 7.26, 9.27], [4.72, 8.18, 10.5], [0.0, 5.45, 10.5], [1.57, 8.18, 10.5], [3.15, 5.45, 10.59], [3.15, 9.09, 11.83], [1.57, 10.0, 13.1], [3.15, 7.27, 13.1], [4.72, 10.0, 13.1], [0.0, 7.27, 13.1], [3.15, 5.45, 14.38], [1.58, 6.39, 15.65], [6.28, 9.07, 15.62], [4.73, 6.37, 15.64], [3.15, 9.1, 15.68], [0.0, 7.29, 16.89], [4.69, 8.15, 18.18], [0.03, 5.48, 18.09], [1.55, 8.23, 18.19], [3.14, 5.46, 18.22], [2.66, 3.64, 31.34], [5.78, 1.82, 30.74], [3.29, 1.82, 29.41], [1.03, 3.64, 29.2], [4.83, 3.64, 27.91], [1.65, 1.83, 27.28], [5.31, 1.78, 24.5], [2.21, 3.66, 24.02], [4.66, 3.46, 22.54], [0.73, 2.08, 22.44], [3.17, 1.86, 20.85], [0.02, 3.71, 20.42], [2.66, 7.28, 31.34], [5.78, 5.46, 30.74], [3.29, 5.46, 29.41], [1.03, 7.28, 29.2], [4.83, 7.27, 27.91], [1.65, 5.46, 27.28], [5.23, 5.47, 24.37], [2.2, 7.26, 24.02], [4.64, 7.49, 22.54], [0.69, 5.45, 22.41], [3.21, 5.46, 21.29], [0.02, 7.22, 20.44], [2.66, 0.0, 31.34], [5.78, 9.09, 30.74], [3.29, 9.09, 29.41], [1.03, 0.0, 29.2], [4.83, 0.0, 27.91], [1.65, 9.1, 27.28], [5.31, 9.14, 24.51], [2.09, 0.0, 23.83], [4.62, 10.9, 22.57], [0.74, 8.85, 22.45], [3.18, 9.06, 20.78], [0.21, 0.01, 20.81]], "relaxed_positions_A": [[6.29, 10.91, 7.06], [4.76, 0.89, 7.87], [3.15, 3.67, 7.86], [1.55, 0.89, 7.86], [0.0, 3.63, 8.07], [3.15, 1.81, 9.27], [1.58, 2.72, 10.5], [3.15, 10.91, 10.5], [4.72, 2.73, 10.5], [0.0, 10.91, 10.59], [6.3, 3.63, 11.83], [4.72, 4.54, 13.1], [0.0, 1.82, 13.1], [1.57, 4.54, 13.1], [3.15, 1.82, 13.1], [6.3, 0.01, 14.38], [4.71, 0.92, 15.67], [3.14, 3.63, 15.67], [1.61, 0.9, 15.67], [0.0, 3.63, 15.69], [3.16, 1.8, 16.95], [1.62, 2.69, 18.21], [3.21, 0.06, 18.33], [4.64, 2.76, 18.22], [6.3, 10.92, 18.05], [3.15, 5.45, 7.06], [1.61, 6.34, 7.87], [6.3, 9.12, 7.86], [4.7, 6.34, 7.86], [3.15, 9.08, 8.07], [6.3, 7.26, 9.27], [4.72, 8.18, 10.5], [0.0, 5.45, 10.5], [1.57, 8.18, 10.5], [3.15, 5.45, 10.59], [3.15, 9.09, 11.83], [1.57, 10.0, 13.1], [3.15, 7.27, 13.1], [4.72, 10.0, 13.1], [0.0, 7.27, 13.1], [3.15, 5.45, 14.39], [1.58, 6.38, 15.66], [6.3, 9.08, 15.64], [4.73, 6.37, 15.66], [3.15, 9.1, 15.7], [0.0, 7.29, 16.91], [4.71, 8.14, 18.19], [0.03, 5.49, 18.14], [1.57, 8.2, 18.19], [3.15, 5.46, 18.24], [2.65, 3.64, 31.45], [5.77, 1.82, 30.85], [3.28, 1.82, 29.52], [1.01, 3.64, 29.31], [4.82, 3.63, 28.02], [1.64, 1.82, 27.4], [5.26, 1.77, 24.51], [2.2, 3.66, 24.02], [4.65, 3.51, 22.56], [0.67, 2.07, 22.48], [3.16, 1.88, 20.74], [0.01, 3.69, 20.42], [2.65, 7.27, 31.45], [5.77, 5.45, 30.85], [3.28, 5.45, 29.52], [1.01, 7.27, 29.31], [4.82, 7.27, 28.02], [1.64, 5.46, 27.4], [5.22, 5.47, 24.41], [2.19, 7.26, 24.03], [4.62, 7.46, 22.56], [0.69, 5.45, 22.44], [3.18, 5.47, 21.29], [0.01, 7.23, 20.44], [2.65, 0.0, 31.45], [5.77, 9.09, 30.85], [3.28, 9.09, 29.52], [1.01, 0.0, 29.31], [4.82, -0.0, 28.02], [1.64, 9.09, 27.4], [5.29, 9.12, 24.55], [2.05, -0.0, 23.86], [4.57, 10.85, 22.63], [0.67, 8.84, 22.49], [3.17, 9.04, 20.73], [0.16, -0.01, 20.87]], "largest_force_eV_per_A": 0.079}, "notes_on_the_results": {"warnings": ["MoTe₂ has few states at its Fermi level, which its faces, strain or doping can therefore move, and it's calculated without spin–orbit coupling."]}, "run_times": ["structure search with the learned potential PET-MAD and D3 (86 atoms): 189 s on 16 vCPUs (Intel Xeon).", "r²SCAN+rVV10 relaxation of a slab in our DFT code, 7 runs (36 to 86 atoms): 101 to 473 s each on 16 vCPUs (Intel Xeon).", "r²SCAN+rVV10 single point of a slab in our DFT code, 3 runs (86 atoms): 263 to 378 s each on 60 vCPUs (Intel Xeon).", "r²SCAN+rVV10 single point of a slab in our DFT code, 4 runs (36 to 50 atoms): 107 to 227 s each on 16 vCPUs (Intel Xeon)."]}